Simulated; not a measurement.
{"formula": "EuAl3CmO7", "space_group": "Cmm2", "property": "electric field gradients and quadrupole couplings", "method": {"name": "r²SCAN", "program": "dft", "known_error": "In our tests on 74 crystals, none a known magnet or with a U, 83 quadrupole couplings lay typically 10% from the measured ones, but small ones can be far off, and in four salts with nearly degenerate d orbitals Fe's Mössbauer splittings were mostly 1.6 to 3 times too large."}, "notes": ["The gradients are for atoms at rest. Vzz is the tensor's principal value of largest size. A coupling is the size of eQVzz/h, for the isotope's tabulated quadrupole moment Q (Stone, IAEA, INDC(NDS)-0833, 2021). A site's number counts its element's sites in the structure's order.", "Spin–orbit coupling is left out, which can move the gradients at and beside Eu and Cm. In our tests it moved some heavy elements' by next to nothing, and Bi's in Bi₂Se₃ by over half.", "We haven't compared a gradient at Eu with measurement, so the known error doesn't cover it.", "The gradients are those of the magnetic state, whose order, uneven filling of the orbitals or slight distortion can give a site a gradient or an asymmetry that the structure's symmetry forbids. Where it makes a site's atoms differ, the largest is given. An NQR line leaves out the hyperfine field of that order, which would split it.", "The remaining notes are on the crystal's structure and ground state.", "Nearly all the compounds of Cm from which the hull is built are copies of like elements' compounds, so a missing competing phase is likelier than usual.", "r²SCAN can make the volume of a compound of divalent Eu 5% too small.", "r²SCAN can choose the wrong magnetic order in a metal."], "caution": "Some of these results are doubtful; see the notes after them.", "values": {"sites": {"Eu": {"Vzz_1e21_V_per_m2": -16.2, "asymmetry": 0.23, "isotope": "151Eu", "quadrupole_coupling_size_MHz": 353, "highest_NQR_line_MHz": 105}, "Al1": {"Vzz_1e21_V_per_m2": -0.93, "asymmetry": 0.31, "Vzz_axis": "at 41° to its shortest bond (to O)", "isotope": "27Al", "quadrupole_coupling_size_MHz": 3.3, "highest_NQR_line_MHz": 0.973}, "Al2": {"Vzz_1e21_V_per_m2": -1.82, "asymmetry": 0.51, "Vzz_axis": "towards a neighbouring O", "isotope": "27Al", "quadrupole_coupling_size_MHz": 6.44, "highest_NQR_line_MHz": 1.85}, "Al3": {"Vzz_1e21_V_per_m2": -1.7, "asymmetry": 0.72, "Vzz_axis": "towards a neighbouring O", "isotope": "27Al", "quadrupole_coupling_size_MHz": 6.02, "highest_NQR_line_MHz": 1.67}, "Cm": {"Vzz_1e21_V_per_m2": null}, "O1": {"Vzz_1e21_V_per_m2": 1.5, "asymmetry": 0.41, "isotope": "17O", "quadrupole_coupling_size_MHz": 0.928, "highest_NQR_line_MHz": 0.27}, "O2": {"Vzz_1e21_V_per_m2": -0.74, "asymmetry": 0.28, "isotope": "17O", "quadrupole_coupling_size_MHz": 0.458, "highest_NQR_line_MHz": 0.135}, "O3": {"Vzz_1e21_V_per_m2": 1.19, "asymmetry": 0.91, "isotope": "17O", "quadrupole_coupling_size_MHz": 0.738, "highest_NQR_line_MHz": 0.198}, "O4": {"Vzz_1e21_V_per_m2": 1.75, "asymmetry": 0.82, "isotope": "17O", "quadrupole_coupling_size_MHz": 1.08, "highest_NQR_line_MHz": 0.294}, "O5": {"Vzz_1e21_V_per_m2": -1.95, "asymmetry": 0.33, "isotope": "17O", "quadrupole_coupling_size_MHz": 1.21, "highest_NQR_line_MHz": 0.354}, "O6": {"Vzz_1e21_V_per_m2": -1.82, "asymmetry": 0.74, "isotope": "17O", "quadrupole_coupling_size_MHz": 1.12, "highest_NQR_line_MHz": 0.311}}}, "structure": {"cell": {"a": 11.064, "b": 11.08, "c": 5.17}, "sites": [["Eu", "4e", 0, 0.1604, 0], ["Al", "4c", 0.25, 0.25, 0.4928], ["Al", "4d", 0.1456, 0, 0.5288], ["Al", "4e", 0, 0.3577, 0.4509], ["Cm", "4d", 0.3383, 0, 0.9776], ["O", "2a", 0, 0, 0.6512], ["O", "2b", 0, 0.5, 0.3013], ["O", "4d", 0.1528, 0, 0.1951], ["O", "4e", 0, 0.3682, 0.7867], ["O", "8f", 0.1259, 0.2908, 0.3014], ["O", "8f", 0.2165, 0.1232, 0.6871]], "relaxed_in": "r²SCAN", "starting_structure": "a guess, made by putting other elements into another crystal's structure, with its cell estimated from like compounds, by learned potentials and a fit to DFT's volumes"}, "ground_state": {"method": "r²SCAN", "program": "dft", "energy_above_hull_meV_per_atom": 2, "magnetic_order": "ferrimagnetic", "kind_of_order_is_decided_in_this_method": false}, "notes_on_the_results": {"notes": ["In 10²¹ V/m², Vzz comes out as −53.7 (asymmetry 0.31) at Cm. That isn't given as a value, since the f shell may be partly filled, and this calculation can't be relied on for which of its orbitals are filled.", "By Löwdin's projections, Al1's p orbital along the axis of Vzz holds 0.41 electrons, and the two across it 0.40 each on average; Al2's p orbital along the axis of Vzz holds 0.44 electrons, and the two across it 0.41 each on average; Al3's p orbital along the axis of Vzz holds 0.44 electrons, and the two across it 0.41 each on average. These counts move charge from anions to cations, so they compare only between sites with like neighbours, and to about 0.03 electron. In our tests an imbalance of under 0.2 electron followed the gradient poorly.", "At Eu, O1, O2, O3, O4, O5 and O6, a coarser mesh of k-points may change the gradient by up to a quarter, or by 0.04 × 10²¹ V/m² where it is small.", "Where the asymmetry is near 1, Vzz's sign and axis say little.", "The remaining notes are on the crystal's structure and ground state.", "r²SCAN puts europium's filled 4f states too high, which often closes a gap, and then makes its magnetic order unreliable. In that functional the crystal's electrons nearly fill whole bands, so the real one may well be a semiconductor."]}, "run_times": {"this_property": ["r²SCAN single point with electric field gradients, 3 runs (24 atoms, spin-polarised): from 8.9 min (576 k-points) to 27 min (300 k-points) on 16 vCPUs (Intel Xeon), summing to 55 min.", "r²SCAN single point, 2 runs (24 atoms, 300 k-points, spin-polarised): 12 to 29 min each on 16 vCPUs (Intel Xeon).", "Together these used 26 vCPU-hours."]}}